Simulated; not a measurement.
{"formula": "SrTh(PO4)2", "space_group": "C2", "property": "orbital make-up of the electronic states", "method": {"name": "r²SCAN, with Löwdin's projections of the states", "program": "our DFT code", "known_error": "In our tests on 61 crystals, our DFT code and VASP agreed within 0.05 eV on a centre and 1 point on a share nine times in ten, but another choice of orbitals often changes a share by 10 to 60% of itself, and typically moves a centre by 0.1 eV, or by 0.3 for an early metal's d and 0.7 for a metal's p."}, "notes": ["Our DFT code projects the states on free atoms' orbitals, made orthogonal by Löwdin's method, and our own script averages over energy, so counts and shares are approximate.", "A shell's centre is the mean energy of the middle 80% of its filled states, over all its element's atoms, and its marks are the means around their 10% and 90% points. Its count includes its share of the bonds, so a formally empty shell has one too.", "What a shell has below the lowest energy that is counted, as in the 2s bands of N, O and F, is left out, so its count can be short.", "Energies are from the valence-band top, and states are counted down to −12 eV. A shell may have gaps between its marks, so its centre is a mean and needn't be a level. Weight in a distant band can pull a mark far out, and the centre too.", "The shares of the highest filled and the lowest empty state are means over any states that are degenerate with them. Those within 0.3 eV can differ, since a flatter band nearby can outweigh that state.", "In reality the 5f states of Th are much changed by spin–orbit coupling and by correlation, which are left out, so their figures are only a rough guide.", "The rest of the states lies in shells that aren't named, such as most elements' outer s, or in no orbital, as between the atoms. Most metals' empty p shells aren't projected on, so their neighbours' counts and shares take in part of that weight.", "The empty d shell of Sr is projected on for the shares, and not for the counts.", "The d shells of Sr and Th are wide enough to take in part of the neighbours' states, so their weight in the filled states can be too high.", "The f shell of Th is empty in the free atom, so its count is mixed in from other states, and its weight in the filled states depends much on the projection.", "r²SCAN puts the empty f levels of Th too low, so their share of the lowest empty states can be too high.", "These states are calculated without spin–orbit coupling, which would split Th 5f and Th 6d.", "The remaining notes are on the crystal's structure and ground state.", "The gap in r²SCAN is typically 20 to 30% too narrow, by our tests."], "structure": {"cell": {"a": 7.742, "b": 5.134, "c": 8.313, "beta": 91.01}, "sites": [["Sr", "2a", 0, 0, 0], ["Th", "2b", 0, 0.0127, 0.5], ["P", "4c", 0.1089, 0.451, 0.2561], ["O", "4c", 0.0515, 0.2715, 0.7323], ["O", "4c", 0.0594, 0.7394, 0.2776], ["O", "4c", 0.1963, 0.4005, 0.0986], ["O", "4c", 0.2165, 0.3645, 0.4095]], "relaxed_in": "r²SCAN", "starting_structure": "a calculated one from the Open Quantum Materials Database"}, "values": {"filled_shells": {"Th 6d": {"electrons_per_atom": 1.3, "centre_eV": -3.77, "lower_mark_eV": -6.3, "upper_mark_eV": -1.2}, "Th 5f": {"electrons_per_atom": 0.6, "centre_eV": -2.35, "lower_mark_eV": -5.5, "upper_mark_eV": -0.5}, "P 3p": {"electrons_per_atom": 1.0, "centre_eV": -4.75, "lower_mark_eV": -5.5, "upper_mark_eV": -2.8}, "O 2p": {"electrons_per_atom": 5.0, "centre_eV": -2.45, "lower_mark_eV": -5.6, "upper_mark_eV": -0.5}}, "shares_within_0.3_eV_of_the_valence_band_top_percent": {"O 2p": 96, "Th 5f": 1, "Sr 4d": 1, "Th 6d": 1, "the rest": 2}, "shares_within_0.3_eV_of_the_conduction_band_bottom_percent": {"Th 5f": 92, "Th 6d": 4, "O 2p": 2, "the rest": 2}, "shares_of_the_highest_filled_state_percent": {"O 2p": 97, "Th 5f": 1, "the rest": 1}, "shares_of_the_lowest_empty_state_percent": {"Th 5f": 92, "Th 6d": 2, "O 2p": 2, "P 3p": 1, "Sr 4d": 1, "the rest": 3}}, "ground_state": {"method": "r²SCAN", "program": "our DFT code", "energy_above_hull_meV_per_atom": 0, "magnetic_order": "none"}, "run_times": {"this_property": ["Our DFT code, r²SCAN single point with density of states, 2 runs (12 atoms, 108 k-points, 1,183-point k-mesh for the density of states): 23 to 31 s each on 16 vCPUs (AMD EPYC).", "Of these, the runs added for the analysis of the shells (methods run: r²SCAN) used 6.1 vCPU-minutes.", "Of these, the runs added for the analysis of the band edges (methods run: r²SCAN) used 8.3 vCPU-minutes.", "A calculation may also rest on runs that weren't added for it."]}}